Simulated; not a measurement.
{"formula": "Bi2Ti4O11", "space_group": "C2/c", "property": "point defect", "of": {"defect": "Cr on Ti's site", "site_is_one_of": [["Ti", "8f", 0.0522, 0.2508, 0.6403], ["Ti", "8f", 0.1464, 0.26, 0.0171]]}, "method": {"name": "r²SCAN supercell at one k-point, searched from several starting structures in PBEsol, corrected for its size, and set against HSE06's band edges", "program": "VASP 6.6.1, with our DFT code for the band edges and the permittivity, and pydefect 0.10.1 for the correction", "known_error": "Twenty-nine levels of Ti to Cu, nearly all in tetrahedral semiconductors, were 0.2 eV from measured ones on average, but both in gaps of over 3.5 eV were 0.8 too high; formation energies were 0.5 eV off for Schottky and Frenkel pairs, nearly all in halides, and a like calculation of neutral oxygen vacancies was 0.8 eV off."}, "notes": ["Charges from +2 to −2 were calculated, in a supercell of 102 atoms whose images lie 9.3 Å apart. There, at one mean-value k-point, away from Γ, VASP relaxed 28 defect structures with PBEsol, and then, with r²SCAN, the best at each charge that the defect held. A relaxation stops, often at its first step in the second functional, once it is predicted to gain under 4 meV more in the first or 8 meV in the second, and that gain is counted. One that runs out of steps may have up to 50 meV left. The size correction (after Kumagai and Oba) uses a static permittivity of 28 to 72 by axis.", "Only the nearest neighbours are listed, so longer bonds may be left out."], "caution": "Some of these results are doubtful; see the notes after them.", "values": {"stable_charges": null, "transition_levels": null, "formation_energy_with_fermi_level_at_valence_band_top_eV": null, "formation_energy_with_fermi_level_in_mid_gap_eV": null}, "structure": {"cell": {"a": 14.673, "b": 3.805, "c": 15, "beta": 93.01}, "sites": [["Bi", "8f", 0.1788, 0.1717, 0.3197], ["Ti", "8f", 0.0522, 0.2508, 0.6403], ["Ti", "8f", 0.1464, 0.26, 0.0171], ["O", "4e", 0, 0.7718, 0.25], ["O", "8f", 0.054, 0.2496, 0.9254], ["O", "8f", 0.0786, 0.2519, 0.1285], ["O", "8f", 0.1376, 0.2469, 0.5345], ["O", "8f", 0.1839, 0.259, 0.7228], ["O", "8f", 0.2308, 0.2335, 0.9171]], "relaxed_in": "r²SCAN", "starting_structure": "a measured one from the Crystallography Open Database"}, "ground_state": {"method": "r²SCAN", "program": "our DFT code", "energy_above_hull_meV_per_atom": 0, "magnetic_order": "none"}, "notes_on_the_results": {"notes": ["The band edges are HSE06's, by our DFT code, 3.6 eV apart. Aligned by the mean electrostatic potential, HSE06's valence-band top lies 0.57 eV below r²SCAN's, and its conduction-band bottom 0.48 eV above r²SCAN's, whose gap is 2.54 eV with the supercell's settings. These values leave out spin–orbit coupling, which hardly changes the ground state's gap. Unless it is said below, a deep level stays put while those edges move, so its depth changes by that edge's shift.", "The defect's levels aren't settled, since at a charge of −2 a run didn't finish or didn't settle.", "The study goes on without counting those runs of the defect, so none of the numbers below is settled. That leaves no calculated state at a charge of −2, though one there may be stable. It may lie far lower, so any formation energy below may be far too high, and any charge beyond those that were calculated is a guess. As the Fermi level rises through the gap, the defect's charge goes from +2 to +1, then 0, then −1. (+2/+1) lies 0.99 eV above the valence-band top and 2.61 eV below the conduction-band bottom. (+1/0) lies 1.51 eV above the valence-band top and 2.09 eV below the conduction-band bottom. (0/−1) lies 1.72 eV above the valence-band top and 1.88 eV below the conduction-band bottom.", "At a charge of +2, it has 6 O at 1.62 to 2.16 Å, where Ti had 6 O at 1.88 to 2.01 Å. At a charge of +1, with one unpaired electron and 79% of the atoms' spin on one Cr, it has 6 O at 1.63 to 2.07 Å, where Ti had 6 O at 1.88 to 2.01 Å. At a charge of 0, with two unpaired electrons and 86% of the atoms' spin on one Cr, it has 6 O at 1.79 to 2.00 Å, where Ti had 6 O at 1.88 to 2.01 Å. At a charge of −1, with three unpaired electrons and 93% of the atoms' spin on one Cr, it has 6 O at 1.92 to 2.00 Å, where Ti had 6 O at 1.88 to 2.01 Å.", "Formation energy, not settled: 0.26 eV with the Fermi level in mid-gap (−2.16 eV at the valence-band top and −1.54 eV at the conduction-band bottom), under the conditions of growth that favour the defect most, with chemical potentials, counted from the elements at 0 K, of −4.44 eV for Cr and −7.80 eV for Ti, in equilibrium with O₂ gas at 1000 K and 1 bar, solid Cr₂O₃ from the Materials Project and solid Bi₆Cr₂O₁₅ from the Materials Project. Where the energy is below zero, the defect would form until it had moved the Fermi level.", "At a charge of 0 the defect can capture an electron from the conduction-band bottom, which frees 1.88 eV. Its luminescence isn't settled, since its levels aren't, so these numbers are only for information. The atoms then move, by 2.1 amu^½ Å in mass-weighted distance, and give 0.80 eV to phonons, so the emission peaks at 1.08 eV. Of that relaxation, 0.23 eV is the correction for the cell's size, mostly for the ions' polarisation beyond it. The motion and its forces are only those within the cell. By the forces that set off that motion, the phonons' mean energy is 80 meV, and so the Huang–Rhys factor is 10. That makes the band 0.60 eV wide at half its height in the cold, and 0.62 eV at 300 K. The two states' parabolas cross 0.36 eV up, which is the classical barrier to capture without light. Any error in HSE06's gap passes into these energies.", "It didn't settle on every site, so a lower one may have been missed. Where Cr has a partly filled d or f shell, its levels are less sure, since r²SCAN misplaces such a shell.", "The remaining notes are on the crystal's structure and ground state.", "Without spin–orbit coupling, a wide gap in r²SCAN of an oxide of Bi is typically within about 10% of the measured edge of absorption."]}, "run_times": {"this_property": ["Our DFT code, r²SCAN single point (34 atoms, 24 k-points): 19 s on 4 vCPUs (AMD EPYC).", "Our DFT code, HSE06 single point with band energies (34 atoms, 24 k-points, bands at 3 k-points): 5.1 min on 16 vCPUs (AMD EPYC).", "Our DFT code, r²SCAN single point with band energies (34 atoms, 54 k-points, bands at 4 k-points): 12 s on 16 vCPUs (AMD EPYC).", "Our DFT code, r²SCAN DFPT Γ-point phonons, permittivity and Born charges with their ground state (34 atoms, 48 k-points, further k-points of its own for the field's response): 2.9 min on 16 vCPUs (AMD EPYC).", "Our DFT code, r²SCAN DFPT Γ-point phonons with their ground state (34 atoms, 150 k-points): 6.1 min on 16 vCPUs (AMD EPYC).", "pydefect, finite-size charge corrections, 26 runs: 2 to 4 s each on 4 vCPUs, summing to 74 s.", "Its runs, timed or not, include those on the perfect crystal, and any on an element, but not those behind its hull of competing phases."]}}